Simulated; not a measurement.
{"formula": "CrFe2Pd9", "space_group": "P4/mmm", "property": "plasma frequency and Fermi velocity", "method": {"name": "r²SCAN", "program": "The DFT code and BoltzTraP2 26.3.1", "known_error": "In our tests on 28 metals, its plasma frequencies missed the measured ones by 13% in the median and were mostly too high, most of all in the magnets Fe and FeSn, at 1.7 and 2.6 times the measured."}, "notes": ["BoltzTraP2 interpolated the bands from 1836 irreducible k-points. The sums over the Fermi surface are at 300 K, without spin–orbit coupling. The plasma frequency is Drude's, unscreened. All electrons are taken to have one mean free path λ, which isn't calculated. Correlations that make electrons heavier are left out.", "These are the figures of the magnetic order that is given, and can change much with that order.", "The remaining notes are on the crystal's structure and ground state.", "r²SCAN puts the magnetic metals Cr, Fe and Co too low in energy beside many of their compounds, so one that has been made can seem unstable, most of all where that element is among its competing phases.", "r²SCAN can give a metal moments that are too large, or that the real one lacks, and can choose the wrong order."], "caution": "The crystal's structure or ground state is in some doubt; see the notes after the results.", "structure": {"cell": {"a": 3.876, "c": 11.608}, "sites": [["Cr", "1a", 0, 0, 0], ["Fe", "2g", 0, 0, 0.3333], ["Pd", "1c", 0.5, 0.5, 0], ["Pd", "2e", 0, 0.5, 0.5], ["Pd", "2h", 0.5, 0.5, 0.3351], ["Pd", "4i", 0, 0.5, 0.1715]], "relaxed_in": "r²SCAN", "starting_structure": "a calculated one from the Alexandria database"}, "values": {"plasma_frequency_eV": 4.22, "rms_fermi_velocity_1e5_m_per_s": 3.55, "resistivity_times_mean_free_path_1e-16_ohm_m2": 13.3, "lowest_plasma_frequency_eV": 3.93, "highest_plasma_frequency_eV": 4.36, "resistivity_times_mean_free_path_along_best_axis_1e-16_ohm_m2": 11.9, "resistivity_times_mean_free_path_along_worst_axis_1e-16_ohm_m2": 17.5, "spin_polarisation_of_current_percent": 43}, "ground_state": {"method": "r²SCAN", "program": "dft", "energy_above_hull_meV_per_atom": 16, "magnetic_order": "ferrimagnetic", "kind_of_order_is_decided_in_this_method": false}, "notes_on_the_results": {"notes": ["The plasma frequency is 4.36 eV in the ab plane and 3.93 along c, with a root mean square of 4.22.", "The resistivity times λ is 11.9 × 10⁻¹⁶ Ω m² in the ab plane and 17.5 along c, with a harmonic mean of 13.3.", "The mean plasma frequency is 3.58 eV for the majority spin and 2.25 eV for the minority spin, which add in squares. In these sums the two spins have 0.16 and 0.63 states per eV and atom, with root-mean-square velocities of 6.68 and 2.12 × 10⁵ m/s. With one relaxation time, the current's spin polarisation is 43%, in favour of the majority spin.", "The remaining notes are on the crystal's structure and ground state.", "The magnetic order is undecided, since the lowest states are too close to rank with confidence."]}, "run_times": {"this_property": ["r²SCAN single point with band energies, 16 runs (12 atoms, 486 k-points, spin-polarised): from 21 s (bands at 56 k-points) to 69 s (bands at 320 k-points) on 16 vCPUs (AMD EPYC), summing to 11 min.", "BoltzTraP2, band interpolation and Boltzmann transport, 5 runs (12 atoms): from 20 s (23 bands, 56 irreducible k-points) to 53 s (26 bands, 1,836 irreducible k-points) on 4 vCPUs (AMD EPYC), summing to 2.9 min.", "Together these used 3.1 vCPU-hours."]}}